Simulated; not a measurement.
{"material": "amorphous SiO₂/largely crystalline HfO₂ with an oxide layer of 50% B and 50% Ca", "family": "dipole layers between amorphous silica and largely crystalline hafnia", "design": {"dopant": "Ca", "codopant": "B", "share": 50}, "added_cations_1e14_per_cm2": {"B": 3.63, "Ca": 3.63}, "method": "Learned potentials made this structure. NEP89 quenched the two films, and PET-MAD relaxed them, and then, with every mass set to 25 u, melted the middle of the stack at 5000 K, held it at 3200 K for 4.5 ps, cooled it to 1400 K in 9 ps and then to 100 K, and relaxed it. r²SCAN at 500 eV (PAW, Γ point, dipole correction) then relaxed it for up to 12 steps, towards 0.12 eV/Å. Atoms tagged 0 stayed where the potentials put them, and those tagged 2 moved as one body. The undoped stacks' and crystalline oxides' values were calculated beforehand in the DFT code, with the same PAW files. A threshold shift is the vacuum step of a blank, which is the same stack with a layer of HfO₂, less this stack's.", "check_against_measurements": "This method missed its check: for six elements, differences between mean shifts were 0.32 V off, where 0.25 was allowed and predicting no change gives 0.44. That supports a large change's direction, and not its size. The other quantities are unchecked. No measured shift was compared for B. No measured shift was compared for Ca.", "limits": "There is no silicon channel, gate metal or fixed charge, and the layer was put at the interface by hand. The potentials have no explicit long-range electrostatics. PET-MAD's energies favour large dipoles more than r²SCAN's do, so it probably exaggerates differences between layers. The slab's free faces can set its gap. The melt's height is fixed by an assumed volume for each oxide, which the added thickness mostly repeats.", "note": "This is one small glass. Its step scatters from glass to glass by 0.6 to 1.2 V, depending on the layer, so only the mean of many is a prediction. A state's shares are as the DFT code divides it among the atoms, and another division would give other shares.", "zero_of_the_shifts": "The blank only adds HfO₂ to HfO₂, which should shift nothing, yet its vacuum step lies 0.26 ± 0.05 V from that of the stack with no layer, for an unknown cause. So the zero of these shifts is unsure by about that much, and those from the blank were mostly more negative than the measured ones.", "threshold_shift_of_all_cells_V": {"mean": -0.657, "standard_error": 0.076, "cells": 128, "mean_from_the_stack_with_no_layer": -0.392}, "r2SCAN": {"vacuum_step_hafnia_less_silica_eV": -0.5, "slab_gap_eV": 3.904, "highest_filled_state_shares": {"Si": 0.01, "O": 0.94, "Hf": 0.02, "B": 0.02, "Ca": 0.0}, "lowest_empty_state_shares": {"Si": 0.39, "O": 0.6, "Hf": 0.0, "B": 0.0, "Ca": 0.01}, "threshold_shift_V": -0.747, "largest_force_left_eV_per_angstrom": 0.12, "dopants": {"B": {"effective_coordination_number": 2.68, "oxygen_bond_angstrom": 1.343, "share_of_its_oxygens_on_Si": 0.09, "share_of_its_oxygens_on_Hf": 0.55}, "Ca": {"effective_coordination_number": 6.09, "oxygen_bond_angstrom": 2.433, "share_of_its_oxygens_on_Si": 0.39, "share_of_its_oxygens_on_Hf": 0.5}}, "Si_O_Si_bridges": 44, "oxygens_on_one_Si": 8, "O_O_bonds": 0}, "structure_from_the_learned_potentials": {"cell_angstrom": [10.5, 10.5, 29.0], "elements": "Si O O O O O O Si O Si O O Si O Si Si O O O O O O O Si O Si Si Si O Si O O Si O Si O O O Si Si O O O O O O Si Si O O O O O O Si Si O O O O O Si Si O O O O Si O Si O Si Hf O O Hf O O Hf Hf Hf O O Hf O O Hf O O O O O O Hf Hf O O Hf O O O O O O O O Hf O O Hf O O Hf Hf O O Hf O O O O O O Hf O Hf O O O Hf O O O Hf Hf Hf Hf O O O O O Hf Hf B Ca O B Ca O Ca Ca O O O B B O O O O O", "tags": "111010101010111010011001010101100011111010010110000111001101001101000001211112221112221121212212111211121112221221221211222121111212212121212222111111111111111111", "positions_angstrom": [[7.075, 2.242, 11.019], [2.643, 10.09, 11.623], [7.6, 5.742, 18.087], [4.388, 4.452, 6.356], [0.678, 8.633, 11.844], [7.135, 4.186, 6.289], [1.388, 2.042, 11.939], [8.097, 5.47, 6.664], [6.616, 3.333, 12.136], [2.338, 1.19, 6.1], [6.002, 1.441, 10.061], [5.652, 2.505, 7.733], [5.29, 8.486, 9.688], [5.945, 5.828, 13.229], [9.775, 5.307, 12.406], [0.326, 8.301, 8.725], [6.101, 8.264, 15.629], [5.387, 7.601, 8.334], [7.51, 8.94, 7.267], [6.269, 9.43, 13.023], [3.084, 4.949, 13.572], [2.685, 3.723, 8.068], [7.8, 0.941, 7.857], [0.929, 3.346, 11.078], [9.202, 10.196, 5.712], [7.188, 9.79, 11.796], [0.176, 9.542, 6.043], [2.092, 5.664, 12.525], [9.549, 5.746, 5.963], [2.767, 1.202, 11.599], [9.59, 6.56, 11.411], [5.148, 8.707, 6.072], [6.307, 1.23, 8.505], [0.181, 9.492, 7.657], [2.229, 8.556, 11.14], [8.376, 5.084, 13.17], [7.165, 5.514, 10.78], [4.019, 8.382, 10.545], [7.412, 4.723, 9.378], [5.132, 10.328, 6.328], [7.707, 0.875, 11.683], [1.743, 5.409, 6.128], [5.978, 4.854, 8.57], [1.956, 4.627, 11.263], [0.517, 6.892, 7.935], [3.155, 1.717, 10.048], [6.936, 4.972, 12.345], [0.481, 6.482, 6.361], [0.49, 7.967, 5.575], [2.345, 2.781, 5.643], [3.814, 0.568, 5.783], [8.583, 8.95, 12.111], [1.708, 8.43, 9.579], [10.002, 3.914, 11.582], [2.765, 4.144, 6.498], [6.256, 7.944, 7.003], [7.792, 3.179, 9.841], [3.537, 3.875, 15.61], [8.501, 5.274, 8.24], [3.759, 1.638, 12.797], [6.557, 0.323, 5.665], [7.849, 10.387, 6.596], [6.995, 2.005, 16.051], [9.561, 8.431, 9.713], [1.267, 0.123, 5.471], [0.883, 2.834, 9.546], [5.297, 0.058, 7.954], [2.272, 2.344, 8.813], [1.971, 1.234, 7.684], [5.749, 4.013, 7.179], [7.004, 6.656, 6.384], [9.758, 8.159, 11.307], [10.03, 2.21, 23.094], [5.749, 1.689, 15.118], [7.21, 3.791, 19.726], [0.865, 5.822, 19.295], [0.06, 9.106, 14.896], [3.632, 3.959, 23.521], [2.19, 7.457, 21.999], [4.781, 5.707, 23.087], [3.436, 4.0, 18.002], [9.574, 4.782, 16.454], [2.024, 7.462, 19.898], [10.028, 5.709, 23.103], [6.03, 5.708, 21.502], [6.072, 0.457, 23.468], [0.717, 2.454, 19.389], [4.641, 3.944, 19.695], [8.881, 7.46, 23.529], [2.227, 5.581, 17.825], [8.884, 0.466, 23.529], [1.602, 0.511, 19.782], [8.882, 3.958, 23.524], [4.779, 9.205, 23.093], [0.867, 9.05, 19.399], [0.78, 9.202, 21.517], [7.478, 3.526, 15.958], [8.311, 0.402, 18.055], [10.037, 4.23, 19.177], [0.823, 3.961, 23.467], [4.77, 7.398, 19.181], [3.036, 0.747, 15.838], [9.644, 9.461, 18.293], [3.308, 9.206, 21.705], [7.216, 7.573, 19.879], [9.984, 7.415, 19.792], [8.464, 3.847, 17.922], [8.559, 2.21, 21.705], [0.824, 0.459, 23.467], [7.445, 7.459, 21.996], [2.478, 8.372, 14.947], [3.632, 7.457, 23.52], [10.031, 9.209, 23.104], [5.9, 5.658, 19.315], [8.558, 9.211, 21.718], [3.304, 5.708, 21.704], [3.882, 2.033, 14.741], [0.787, 2.208, 21.512], [4.466, 2.194, 17.765], [7.207, 0.401, 19.78], [0.778, 5.712, 21.516], [3.311, 2.206, 21.711], [6.073, 3.964, 23.468], [5.675, 2.184, 19.414], [3.633, 0.455, 23.524], [5.662, 9.124, 19.428], [6.96, 2.041, 17.761], [4.53, 0.358, 19.536], [1.996, 4.006, 19.867], [7.446, 0.46, 22.001], [10.382, 6.69, 17.546], [8.557, 5.71, 21.714], [6.072, 7.454, 23.463], [8.627, 7.567, 18.346], [7.443, 3.961, 21.996], [3.125, 0.553, 17.85], [4.779, 2.208, 23.1], [9.531, 1.928, 18.336], [6.033, 2.214, 21.517], [2.11, 9.292, 17.871], [0.822, 7.46, 23.477], [6.033, 9.204, 21.51], [2.194, 3.957, 21.995], [2.196, 0.456, 21.997], [5.946, 8.941, 16.756], [8.274, 9.019, 14.718], [8.659, 7.03, 16.062], [3.586, 5.074, 14.86], [4.636, 7.837, 13.693], [4.828, 9.466, 17.344], [6.525, 5.707, 15.675], [3.35, 7.436, 17.14], [7.989, 0.678, 16.016], [7.065, 9.049, 17.709], [1.966, 2.316, 17.876], [9.608, 6.118, 16.528], [1.273, 8.772, 14.913], [6.582, 9.177, 10.322], [5.045, 5.208, 17.565], [0.612, 5.667, 13.259], [4.152, 6.198, 15.288], [2.641, 7.144, 12.069]]}, "structure_after_r2SCAN": {"cell_angstrom": [10.5, 10.5, 29.0], "elements": "Si O O O O O O Si O Si O O Si O Si Si O O O O O O O Si O Si Si Si O Si O O Si O Si O O O Si Si O O O O O O Si Si O O O O O O Si Si O O O O O Si Si O O O O Si O Si O Si Hf O O Hf O O Hf Hf Hf O O Hf O O Hf O O O O O O Hf Hf O O Hf O O O O O O O O Hf O O Hf O O Hf Hf O O Hf O O O O O O Hf O Hf O O O Hf O O O Hf Hf Hf Hf O O O O O Hf Hf B Ca O B Ca O Ca Ca O O O B B O O O O O", "tags": "111010101010111010011001010101100011111010010110000111001101001101000001211112221112221121212212111211121112221221221211222121111212212121212222111111111111111111", "positions_angstrom": [[7.113, 2.244, 10.981], [2.622, 10.1, 11.59], [7.782, 5.778, 17.764], [4.388, 4.452, 6.356], [0.664, 8.639, 11.809], [7.135, 4.186, 6.289], [1.424, 2.05, 11.913], [8.097, 5.47, 6.664], [6.657, 3.333, 12.094], [2.338, 1.19, 6.1], [6.004, 1.451, 10.06], [5.652, 2.505, 7.733], [5.304, 8.512, 9.668], [5.951, 5.844, 13.108], [9.792, 5.283, 12.383], [0.326, 8.301, 8.725], [6.212, 8.212, 15.378], [5.387, 7.601, 8.334], [7.51, 8.94, 7.267], [6.246, 9.51, 12.903], [3.135, 4.918, 13.39], [2.685, 3.723, 8.068], [7.8, 0.941, 7.857], [0.917, 3.328, 11.045], [9.202, 10.196, 5.712], [7.215, 9.822, 11.715], [0.176, 9.542, 6.043], [2.095, 5.652, 12.416], [9.549, 5.746, 5.963], [2.789, 1.202, 11.545], [9.611, 6.54, 11.388], [5.148, 8.707, 6.072], [6.307, 1.23, 8.505], [0.181, 9.492, 7.657], [2.213, 8.569, 11.113], [8.384, 5.099, 13.138], [7.208, 5.522, 10.739], [4.047, 8.423, 10.542], [7.421, 4.712, 9.357], [5.132, 10.328, 6.328], [7.795, 0.882, 11.591], [1.743, 5.409, 6.128], [5.978, 4.854, 8.57], [1.913, 4.633, 11.15], [0.517, 6.892, 7.935], [3.178, 1.715, 10.005], [6.966, 4.969, 12.284], [0.481, 6.482, 6.361], [0.49, 7.967, 5.575], [2.345, 2.781, 5.643], [3.814, 0.568, 5.783], [8.573, 8.932, 12.067], [1.719, 8.45, 9.548], [9.99, 3.88, 11.57], [2.765, 4.144, 6.498], [6.256, 7.944, 7.003], [7.809, 3.169, 9.79], [3.684, 3.906, 15.414], [8.501, 5.274, 8.24], [3.862, 1.656, 12.645], [6.557, 0.323, 5.665], [7.849, 10.387, 6.596], [7.176, 2.039, 15.73], [9.55, 8.41, 9.69], [1.267, 0.123, 5.471], [0.863, 2.793, 9.522], [5.297, 0.058, 7.954], [2.272, 2.344, 8.813], [1.971, 1.234, 7.684], [5.749, 4.013, 7.179], [7.004, 6.656, 6.384], [9.754, 8.137, 11.279], [10.243, 2.251, 22.76], [5.91, 1.696, 14.842], [7.415, 3.828, 19.391], [1.052, 5.86, 18.969], [0.18, 9.234, 14.739], [3.845, 4.0, 23.186], [2.403, 7.498, 21.664], [4.994, 5.748, 22.752], [3.606, 4.032, 17.723], [9.756, 4.828, 16.131], [2.219, 7.505, 19.554], [10.242, 5.75, 22.768], [6.243, 5.749, 21.168], [6.285, 0.498, 23.134], [0.896, 2.502, 19.066], [4.844, 3.983, 19.394], [9.094, 7.501, 23.195], [2.412, 5.609, 17.51], [9.097, 0.507, 23.194], [1.809, 0.552, 19.443], [9.095, 3.999, 23.19], [4.992, 9.246, 22.758], [1.042, 9.084, 19.076], [0.993, 9.244, 21.183], [7.654, 3.558, 15.631], [8.509, 0.451, 17.727], [10.234, 4.274, 18.839], [1.036, 4.002, 23.133], [4.978, 7.451, 18.885], [3.18, 0.745, 15.593], [9.818, 9.504, 17.999], [3.521, 9.247, 21.37], [7.428, 7.632, 19.541], [10.171, 7.436, 19.465], [8.664, 3.889, 17.591], [8.772, 2.252, 21.371], [1.037, 0.5, 23.133], [7.658, 7.5, 21.661], [2.59, 8.485, 14.662], [3.845, 7.498, 23.185], [10.244, 9.25, 22.77], [6.1, 5.698, 18.999], [8.772, 9.252, 21.384], [3.517, 5.749, 21.369], [4.032, 2.062, 14.567], [1.0, 2.249, 21.177], [4.644, 2.228, 17.455], [7.412, 0.44, 19.45], [0.991, 5.753, 21.181], [3.524, 2.247, 21.376], [6.286, 4.005, 23.133], [5.87, 2.226, 19.094], [3.846, 0.496, 23.189], [5.87, 9.178, 19.116], [7.14, 2.07, 17.432], [4.727, 0.405, 19.244], [2.193, 4.042, 19.542], [7.66, 0.501, 21.666], [10.598, 6.739, 17.212], [8.77, 5.752, 21.38], [6.285, 7.495, 23.129], [8.824, 7.61, 18.013], [7.656, 4.002, 21.661], [3.285, 0.593, 17.601], [4.992, 2.249, 22.765], [9.719, 1.971, 18.015], [6.246, 2.255, 21.182], [2.274, 9.332, 17.553], [1.036, 7.501, 23.142], [6.246, 9.245, 21.176], [2.407, 3.998, 21.66], [2.409, 0.498, 21.662], [6.102, 8.957, 16.467], [8.421, 9.066, 14.545], [8.851, 7.08, 15.765], [3.662, 5.098, 14.661], [4.661, 7.895, 13.518], [5.004, 9.507, 17.057], [6.65, 5.761, 15.432], [3.5, 7.485, 16.904], [8.186, 0.728, 15.686], [7.256, 9.104, 17.354], [2.14, 2.366, 17.563], [9.813, 6.164, 16.206], [1.387, 8.883, 14.696], [6.621, 9.206, 10.24], [5.228, 5.25, 17.27], [0.645, 5.641, 13.208], [4.169, 6.25, 15.067], [2.619, 7.134, 11.962]]}, "run_times": ["melt and quench of 2 cells with the learned potential PET-MAD, 64 runs (162 atoms): 2,116 to 6,489 s each on 4 vCPUs (AMD EPYC, Intel Xeon).", "r²SCAN relaxation, 128 runs (162 atoms): 113 to 1,052 s each on 16 vCPUs (AMD EPYC, Intel Xeon).", "HSE06 single point, 4 runs (162 atoms): 430 to 796 s each on 16 vCPUs (AMD EPYC, Intel Xeon)."]}